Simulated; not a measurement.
{"property": "adsorption energy", "adsorbate": "O2", "adsorbate_name": "oxygen", "adsorbate_formula": "O2", "surface": "bare WC(0001), ending in W", "series": ["Adsorption of oxidants on bare WC(0001), ending in W, changing the oxidant", "Adsorption of O2 on the bare close-packed faces of TiN, TaN and WC, changing the compound"], "definition": "The energy of the slab with one adsorbate, less those of the relaxed clean slab and the free adsorbate, so that a negative one means binding. It has no zero-point, thermal or spin–orbit term.", "method": "Plane-wave PAW DFT in our DFT code, with a dipole correction and Gaussian smearing of 0.2 eV, extrapolated to none. r²SCAN+rVV10 relaxed the slabs at a cutoff of 570 eV with a shifted 2×2 mesh, and their energies are single points with a Γ-centred 3×3 mesh. rev-vdW-DF2, vdW-DF2 and RPBE each relaxed the lowest structure and its references again, with no search of its own (so a looser form may be lower in it) and with the slab scaled to its own lattice, at 510 eV (570 for vdW-DF2). VASP 6.6.1 repeated the main single points at 600 eV, from two starts of the spins and with a free moment. Its slabs had real-space projectors, and each of their starts began with a rough run in RPBE. The free adsorbate is in a box, at Γ with 0.01 eV of smearing. Our DFT code's cutoffs are the middle of a smooth edge, and its single points have its search for lower electronic states. Its runs with the adsorbate are spin-polarised, with a free moment.", "slab": "The slab was cut from the bulk crystal, with 7 atomic layers, and W outermost on both sides. The lowest 3 are held at the bulk's places. Its cell has 48 W and 36 C, and one adsorbate on one side, which is 1.14 per nm².", "search": "The learned potential PET-MAD with D3 and another learned potential proposed poses from 208 starts and 24 further moves. DFT took a few steps in 6 trials, and went on to relax 3. The search was for the whole molecule, and didn't look for its reactions, whose products may lie much lower. Starts were put in contact, so a barrier may lie between the gas and a structure here.", "known_errors": "Against 5 measured energies of small molecules on RuO₂, IrO₂ and TiN, r²SCAN+rVV10 failed our check. It missed them by 0.47 eV on average (41% of their mean), mostly binding too strongly. The other methods' errors in the energies were 31% in rev-vdW-DF2, 17% in vdW-DF2 and 36% in RPBE. Against the RPA on its own structures, on Cu, Ru, Mo and TiN, r²SCAN+rVV10 bound molecules more strongly by 0.42 eV on average (44%, in 38 cases), and atoms and radicals by 0.45 eV (12%, in 17). rev-vdW-DF2 did so by 21% and 13%. In 70 random cases, two searches that were at least as thorough as this one differed by over 0.05 eV in five (by up to 1.2 eV, or about 50%), and in a sixth only one of them found a minimum with the molecule whole. So a lower structure is missed in a few per cent or more. In 25 cases, 1.3 to 2 times the area moved the energy by 0.02 eV on average (1%), and 0.19 at most. On ten metallic faces two more held layers moved CO's and O's energies by 0.06 eV on average (2%), and by 0.13 at most.", "doubts": ["Some of these results are doubtful; see the notes after them."], "adsorption_energy_eV": {"r²SCAN+rVV10": -0.88, "rev-vdW-DF2": -1.26, "vdW-DF2": -1.2, "RPBE": -0.73, "r²SCAN+rVV10 in VASP": -0.85}, "agreement": "The 4 functionals agree on the sign. They span 0.53 eV, or 60% of r²SCAN+rVV10's value.", "lower_product_from_another_start": {"about": "So in r²SCAN+rVV10 the whole adsorbate is at best metastable. The barrier to this wasn't calculated and may be high, and other products may lie lower.", "binding": "It is split into 2 × O (bonded to the surface's W). Within the adsorbate 1 O–O bond opened.", "energy_from_the_same_zero_eV": {"r²SCAN+rVV10": -9.84, "rev-vdW-DF2": -9.61, "vdW-DF2": -9.27, "RPBE": -8.49}}, "log10_of_the_desorption_rate_per_s": {"about": "Only an estimate, which takes the binding energy for the barrier. Its prefactor of 1e15 per second is assumed, and could be off by two or three powers of ten. Each 0.1 eV of error in the energy is about another, and r²SCAN+rVV10 mostly binds too strongly, so the true rate is probably higher, and may lie outside the range. A reaction may come first.", "150 °C": {"r²SCAN+rVV10": 5, "range_over_the_functionals": [0, 6]}, "300 °C": {"r²SCAN+rVV10": 7, "range_over_the_functionals": [4, 9]}}, "in_r²SCAN+rVV10": {"geometry": {"about": "A bond here is a distance within 0.4 Å of the sum of two covalent radii, or 0.3 Å with H.", "binding": "1 of its O is bonded to 1 W of the surface.", "bonds_to_the_surface": {"adsorbate O to surface W (which had 3 C among its neighbours)": {"ang": [1.88], "bond_index_ICOBI": [0.87]}}, "height_of_its_lowest_O_over_the_outermost_W_ang": 2.0, "its_most_changed_bonds_free_and_adsorbed_ang": {"O–O": [[1.205, 1.26]]}, "largest_move_in_the_slab_but_for_H_ang": {"W": 0.13}, "shortest_distance_to_its_periodic_images_ang": 10.07}, "parts_of_the_energy_eV": {"straining_the_slab": 0.22, "straining_the_adsorbate": 0.1, "joining_the_two_in_those_shapes": -1.2}, "rVV10's_term_within_the_whole_eV": -0.13, "bader_charges_e": {"net_on_the_adsorbate's_atoms": -0.62, "at_its_closest_bonds_before_and_after": {"adsorbate O": [0.0, -0.49], "surface W (which had 3 C among its neighbours)": [0.72, 1.01]}}, "dipole_of_the_free_adsorbate_debye": 0.0, "work_function_clean_and_covered_eV": [5.17, 5.53], "d_band_centre_of_the_clean_site_from_the_fermi_level_eV": {"W": 0.42}, "moments_muB": {"free_adsorbate": 2.0, "clean_slab": 0.0, "slab_with_the_adsorbate": 0.7, "of_which_on_the_adsorbate_by_hirshfeld": 0.55, "largest_on_an_atom_of_the_slab": {"W": -0.11}}, "vibrations": {"about": "Harmonic and unscaled. The slab is fixed. Modes against the surface are rough, and those under 100 cm⁻¹ aren't listed.", "free_per_cm": [1627], "adsorbed_per_cm": [1274, 376, 286, 277], "change_of_zero_point_energy_on_adsorption_eV": 0.04}, "structure": {"about": "In Å, from the slab's nearest atom, with z along the outward normal.", "cell_ang": [[10.071, 0.0, 0.0], [-5.035, 8.721, 0.0], [0.0, 0.0, 25.0]], "adsorbate": ["O -0.01 -0.01 1.88", "O -0.01 -0.03 3.14"], "nearest_atoms_of_the_slab": ["W 0.00 0.00 0.00", "W -2.54 -1.48 -0.13", "W -0.01 -2.93 -0.13", "W -2.54 1.47 -0.13", "W 2.54 -1.46 -0.13", "W -0.01 2.93 -0.13", "W 2.54 1.46 -0.13", "C -0.84 -1.45 -1.48", "C -0.84 1.45 -1.48", "C 1.68 0.00 -1.48"]}}, "as_the_other_functionals_relaxed_it": {"rev-vdW-DF2": {"lattice_longer_by_percent": 0.3, "bond_from_its_O_to_W_ang": 1.87}, "vdW-DF2": {"lattice_longer_by_percent": 2.4, "bond_from_its_O_to_W_ang": 1.9}, "RPBE": {"lattice_longer_by_percent": 0.9, "bond_from_its_O_to_W_ang": 1.89}}, "orbital_levels_from_the_vacuum_eV": {"about": "An empty level within 1.2 eV of the vacuum is left out.", "r²SCAN+rVV10": {"free_adsorbate": {"highest_filled": -7.38, "lowest_empty": -3.94}}}, "notes_on_the_results": {"doubts": ["In VASP, the slab with the adsorbate may be in another magnetic state, with a net 0.1 μB against our DFT code's 0.7."]}, "runs_below": "They are those on the slab with its adsorbate, and any that ran out of memory. The references' had like inputs, and are left out with their warnings. The first steps were stopped after six on purpose, which our DFT code can call a failure.", "run_times": ["relaxations with a learned potential, and not DFT (86 atoms): 25 s on one shared H100.", "search for poses with the learned potential PET-MAD-S 1.6.0 and D3 (86 atoms): 382 s on 16 vCPUs (Intel Xeon).", "r²SCAN+rVV10 first steps from several poses in our DFT code, 2 runs (86 atoms): 856 to 896 s each on 8 vCPUs (AMD EPYC, Intel Xeon).", "r²SCAN+rVV10 relaxation in our DFT code (86 atoms): 360 s on 8 vCPUs (Intel Xeon).", "r²SCAN+rVV10 forces at displaced structures, for vibrations, in our DFT code (86 atoms): 1,162 s on 8 vCPUs (AMD EPYC).", "r²SCAN+rVV10 single point in our DFT code (86 atoms): 830 s on 16 vCPUs (Intel Xeon).", "r²SCAN+rVV10 single point in our DFT code (86 atoms): 341 s on 8 vCPUs (Intel Xeon).", "rev-vdW-DF2 relaxation in our DFT code, 2 runs (86 atoms): 80 to 140 s each on 8 vCPUs (AMD EPYC).", "rev-vdW-DF2 single point in our DFT code, 2 runs (86 atoms): 105 to 121 s each on 8 vCPUs (Intel Xeon).", "vdW-DF2 relaxation in our DFT code, 2 runs (86 atoms): 185 to 186 s each on 8 vCPUs (AMD EPYC).", "vdW-DF2 single point in our DFT code, 2 runs (86 atoms): 86 to 174 s each on 8 vCPUs (AMD EPYC, Intel Xeon).", "RPBE relaxation in our DFT code, 2 runs (86 atoms): 41 to 97 s each on 8 vCPUs (AMD EPYC).", "RPBE single point in our DFT code, 2 runs (86 atoms): 70 to 114 s each on 8 vCPUs (Intel Xeon)."]}